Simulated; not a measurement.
{"formula": "Pa(HPO3)2", "space_group": "P-3m1", "property": "relaxed structure and formation energy", "method": {"name": "r²SCAN+rVV10", "program": "dft", "known_error": "On compounds of Pa to Cm in our tests, with or without rVV10, it missed over 50 measured formation enthalpies by 0.07 to 0.08 eV per atom and 147 volumes by 2.2% on average. Its competing phases and elements may have used any of our builds. Put on one zero, their energies agreed within 0.13 meV per atom in nine of ten, but about one magnetic run in fifty ended in another state."}, "notes": ["The values with spin–orbit coupling rest on a further run, with no atom moved and the spins started along c. All the others leave it out. With Pa to Cm we haven't tested the coupling's effect on the formation energy against measurement, and it can differ much between functionals and between programs.", "The hull is built from a list of measured and predicted phases of these elements, in the same method. Most of those were relaxed by a learned potential and then loosely by DFT, which in a few left the potential's cell as it was.", "In our tests the cohesive energies of Th to Cm missed by up to 1 eV per atom.", "Our list of phases has no other structure of this formula, so none was compared.", "Few compounds of Pa have been made, so a missing competing phase is likelier than usual.", "A partly filled 5f shell has several states in r²SCAN, and a calculation can end in one that is up to 0.1 eV per atom above the lowest, with another gap and another ranking of the magnetic orders.", "The moments on protactinium are the spins alone, without the orbital moment, which opposes the spin and is usually as large or larger. The real moments on protactinium, and their order, may be quite different, or they may vanish.", "Protactinium has no stable isotope, so this crystal is radioactive.", "With spin–orbit coupling a gap in r²SCAN+rVV10 is usually too narrow, so it needn't be nearer the real one than the gap without.", "r²SCAN+rVV10 can choose the wrong magnetic order, or give one to a crystal that really has none."], "caution": "Some of these results are doubtful; see the notes after them.", "values": {"formation_energy_eV_per_atom": -2.33, "energy_above_hull_meV_per_atom": 0, "cohesive_energy_eV_per_atom": 5.58, "band_gap_eV": 1.38, "gap_is_direct": true, "least_direct_gap_eV": 1.38, "density_g_per_cm3": 4.31, "volume_Å3_per_atom": 13.69, "magnetic_order": "ferromagnetic", "kind_of_order_is_decided_in_this_method": false, "net_moment_μB_per_formula_unit": 1.0, "formation_energy_with_spin_orbit_eV_per_atom": -2.33, "band_gap_with_spin_orbit_eV": 1.16, "dimensions_of_bonding": 2, "is_polar": false, "nearest_neighbours_Å": {"H–P": 1.4, "P–O": 1.53, "Pa–O": 2.26}, "neighbours": {"Pa": "6 O at 2.26 Å [PaO₆ octahedron]", "H": "1 P at 1.40 Å", "P": "1 H at 1.40 Å and 3 O at 1.53 Å", "O": "1 P at 1.53 Å and 1 Pa at 2.26 Å"}, "lowest_mixture_of_other_formulas": [{"formula": "PaO(PO4)", "space_group": "C2/c", "share_of_atoms": 0.636, "formation_energy_eV_per_atom": -3.17, "structure_is_from": "Alexandria"}, {"formula": "(H3PO4)2·H2O", "space_group": "P2_1/c", "share_of_atoms": 0.192, "formation_energy_eV_per_atom": -1.559, "structure_is_from": "the Materials Project"}, {"formula": "PH3", "space_group": "Pnma", "share_of_atoms": 0.131, "formation_energy_eV_per_atom": -0.027, "structure_is_from": "our own calculations"}, {"formula": "P15H", "space_group": "P-1", "share_of_atoms": 0.04, "formation_energy_eV_per_atom": -0.005, "structure_is_by_analogy": true}], "energy_above_that_mixture_meV_per_atom": -9}, "structure": {"cell": {"a": 5.782, "c": 5.202}, "sites": [["Pa", "1a", 0, 0, 0], ["H", "2d", "1/3", "2/3", 0.4037], ["P", "2d", "1/3", "2/3", 0.6725], ["O", "6i", 0.1878, 0.8122, 0.7591]], "relaxed_in": "r²SCAN+rVV10", "before_relaxation": {"source": "a calculated one, made by putting other elements into a structure from the Materials Project or the Crystallography Open Database and relaxing it with the learned potential PET-OMat", "space_group": "P-3m1", "cell": {"a": 5.813, "c": 5.748}, "sites": [["Pa", "1a", 0, 0, 0], ["H", "2d", "1/3", "2/3", 0.4581], ["P", "2d", "1/3", "2/3", 0.7025], ["O", "6i", 0.1871, 0.8129, 0.7805]]}}, "notes_on_the_results": {"notes": ["DFT reaches this structure both by itself and after a learned potential has taken the relaxation's first steps. No distortion of lower symmetry was looked for, except any that an order of spins or orbitals brings, so the crystal may be unstable against one.", "Another state ties with parallel spins, which are shown by convention.", "The lowest orders that were compared lie within 1 meV per magnetic atom of each other, so in this method the crystal would order only below about 10 K, if at all, unless other pairs of spins couple more strongly.", "Through its 6 O, Pa shares corners with 6 P. Through its 1 H and 3 O, P shares corners with 3 Pa.", "The strongest bonds, judged by their lengths, form layers, and the shortest contact between those is H–O at 3.02 Å. Between atoms other than H it is O–O at 3.29 Å.", "The formation energy is relative to tetragonal Pa, H₂ molecules, black P (measured enthalpies usually start from red P or else from white P, which lies higher) and O₂ molecules.", "The magnetic order is undecided, since the lowest states are too close to rank with confidence.", "The gap depends on the order: in r²SCAN+rVV10 and on the same k-points, another state, with opposed spins and no net moment, has a gap that is 0.09 eV wider.", "The band gap is direct, at M. Both edges of the gap belong to the majority spin. The valence bands are as high at K, to within 0.01 eV. r²SCAN puts the filled 5f levels of protactinium too high and the empty ones too low, so the real gap may be much wider than r²SCAN's, as it was by 1.5 to 2 eV in our tests of three dioxides."]}, "run_times": {"relaxation_and_ground_state": ["r²SCAN+rVV10 single point, 8 runs: from 5 s (11 atoms, 80 k-points, light settings) to 10 s (11 atoms, 6×6×6 k-mesh, spin-polarised, light settings) on 4 vCPUs (AMD EPYC), summing to 64 s.", "r²SCAN+rVV10 single point, 5 runs (22 atoms, spin-polarised, light settings): from 5 s (108 k-points) to 12 s (90 k-points) on 16 vCPUs, summing to 39 s.", "r²SCAN+rVV10 relaxation, 7 runs (spin-polarised): from 7 s (11 atoms, 80 k-points, 9 steps) to 26 s (22 atoms, 192 k-points, 2 steps) on 16 vCPUs, summing to 96 s.", "r²SCAN+rVV10 relaxation (11 atoms, 48 k-points, spin-polarised, 2 steps): 6 s on 4 vCPUs (AMD EPYC).", "r²SCAN+rVV10 single point with band energies, 2 runs (11 atoms, 384 k-points, spin-polarised): 6 s (bands at 53 k-points) and 9 s (bands at 11 k-points) on 16 vCPUs.", "r²SCAN+rVV10 single point with band energies (11 atoms, 48 k-points, bands at 16 k-points, spin-polarised): 7 s on 4 vCPUs (AMD EPYC).", "r²SCAN+rVV10+SOC single point with band energies, 2 runs (11 atoms, 48 k-points): 9 s (bands at 16 k-points) and 9 s (with a search for the band edges over many further k-points) on 16 vCPUs (Intel Xeon).", "Together these used 50 vCPU-minutes."]}}